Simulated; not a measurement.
{"formula": "InGa2Sb3", "space_group": "Cc", "property": "effective masses", "method": {"name": "r²SCAN+rVV10 without spin–orbit coupling or phonons, as the bare bands' conductivity masses, averaged over each edge's carriers at 300 K", "program": "The DFT code and BoltzTraP2 26.3.1", "known_error": "In our tests against HSE06 with spin–orbit coupling, r²SCAN's mean masses were 8% off for the electrons of 12 semiconductors and 13% off for the holes of nine, which were mostly too light."}, "notes": ["A carrier's mass is the harmonic mean over directions.", "The distance to the next band is the least at one k-point, among the states within 0.1 eV of the edge.", "A density-of-states mass gives the effective density of states at 300 K, and can lie under the conductivity mass where a band isn't parabolic.", "Spin–orbit coupling on its heavy atoms can change the masses markedly.", "The remaining notes are on the crystal's structure and ground state.", "The ground state's two gaps alone don't show whether spin–orbit coupling has inverted the bands.", "With spin–orbit coupling a gap in r²SCAN+rVV10 is usually too narrow, unless the bands are inverted, so it needn't be nearer the real one than the gap without."], "caution": "The crystal's structure or ground state is in some doubt; see the notes after the results.", "values": {"electron_mass_mₑ": 0.026, "electron_masses_by_direction_mₑ": {"at 3° from the normal to the ab plane": 0.026, "across that direction": 0.027}, "electron_density_of_states_mass_mₑ": 0.023, "effective_density_of_conduction_states_at_300_K_per_cm3": 8.6e+16, "conduction_bottom_at": "Γ", "distance_to_the_next_conduction_band_eV": 0.3, "hole_mass_mₑ": 0.31, "hole_masses_by_direction_mₑ": {"at 2° from the normal to the ab plane": 0.24, "at 2° from a": 0.33, "along b": 0.37}, "hole_density_of_states_mass_mₑ": 0.79, "effective_density_of_valence_states_at_300_K_per_cm3": 1.8e+19, "valence_top_at": "Γ", "distance_to_the_next_valence_band_eV": 0.0}, "structure": {"cell": {"a": 7.64, "b": 13.249, "c": 7.629, "beta": 109.3}, "sites": [["In", "4a", 0, 0.0855, 0], ["Ga", "4a", 0.0002, 0.4168, -0.0002], ["Ga", "4a", 0.4995, 0.246, 0.9993], ["Sb", "4a", 0.3652, 0.4079, 0.1119], ["Sb", "4a", 0.3684, 0.2412, 0.6294], ["Sb", "4a", 0.3898, 0.0817, 0.1312]], "relaxed_in": "r²SCAN+rVV10", "starting_structure": "a calculated one from the Alexandria database"}, "ground_state": {"method": "r²SCAN+rVV10", "program": "dft", "energy_above_hull_meV_per_atom": 7, "magnetic_order": "none"}, "notes_on_the_results": {"notes": ["The remaining notes are on the crystal's structure and ground state.", "In r²SCAN+rVV10, a gap as narrow as this crystal's is often half the real one, or less."]}, "run_times": {"this_property": ["r²SCAN+rVV10 single point with band energies, 6 runs (12 atoms, 4×4×4 k-mesh): from 10 s (bands at 52 k-points) to 36 s (bands at 260 k-points) on 16 vCPUs (AMD EPYC), summing to 2.7 min.", "BoltzTraP2, band interpolation and Boltzmann transport (12 atoms, 5 bands, 750 irreducible k-points): 31 s on 4 vCPUs (AMD EPYC).", "Together these used 46 vCPU-minutes."]}}